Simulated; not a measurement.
{"film": "amorphous SiBCN with 8% H", "guest": "Ru", "charge": "0", "method": "Plane-wave PAW DFT in our DFT code, at Γ, in fixed periodic cells with one added atom of the guest. Many starts were proposed by a learned potential, and r²SCAN found every structure here, with a cutoff of 330 eV, coarse grids and a held total spin. Energies are single points at those structures, with a free spin and the program's search for lower electronic states, in r²SCAN, r²SCAN+rVV10 and PBEsol at 570 eV, and in HSE06 and DD-PBE0 at 510 eV. (The cutoffs are smooth, and the program's warnings quote their upper ends, 10% higher.) Another method may prefer another site, spin or path than r²SCAN's. DD-PBE0 is PBE0 with 1/ε∞ of exact exchange, here 0.27. A full shell with a wide gap was tested for a magnetic state only in r²SCAN. There is no spin–orbit coupling, and no thermal or zero-point term. A cell's highest filled and lowest empty Kohn–Sham levels are given where they lie at the guest, shifted for its images, which can put them outside the gap.", "cells": "The film is modelled by 5 periodic cells, with no surface, which were chosen from 12 for a low energy and a wide gap. Each was built from chosen groups, with no dangling bond, by Wooten, Winer and Weaire's bond switching on our own rough springs, at a chosen 2.3 g/cm³, so its chemistry is assumed, and a deposited film has more defects. The learned potential PET-MAD-S 1.6 then relaxed each, with or without a brief anneal, and kept whichever of 20 or more local disturbances lowered it, and r²SCAN+rVV10 relaxed it to zero stress. This record uses 3 of them. Once relaxed, the first has a threefold Si, a twofold B and two threefold C, and the second a twofold N.", "check_against_measurements": "This film and charge haven't been checked. In the method's main check, which it missed, singly charged ions' barriers in SiO₂ and As₂Se₃ were about a quarter too low. Six looser comparisons were from 56% too low to 31% too high, and four disputed or doubtful measurements were missed by factors of 2 to 9.", "known_errors": "Cells' barriers scatter by a median 21% of their mean. A missed chain leaves a barrier too high, and a missed site too low. Searched twice as hard from another seed, 11 barriers under 2.8 eV moved by a mean of 7% (37% at worst). Higher ones are usually too high: 11 moved by a mean of 12% (39% at worst), mostly downwards. The RPA, at r²SCAN's structures, differed from 113 full shells' barriers by a mean of 4%, and VASP's r²SCAN from 14 barriers by 1%. In cells four times as large, 9 barriers at charge +1 moved by a mean of 1.4%, and 3 other saddles weren't found again. Real films have rarer and deeper traps, and other defects, than a few small cells do.", "film_alone": {"atoms_in_a_cell": {"Si": 28, "B": 24, "N": 54, "C": 8, "H": 10}, "density_g_per_cm3": 2.4, "r²SCAN_permittivity_at_Γ_as_a_median_of_three_cells": {"static": 6.78, "optical": 3.76}, "gap_at_Γ_eV": {"r²SCAN": 2.57, "r²SCAN+rVV10": 2.55, "PBEsol": 2.1, "HSE06": 3.32, "DD-PBE0": 4.23}, "flaws_summed_over_these_cells": {"Si with 3 bonds": 1, "Si with 5 bonds": 1, "B with 2 bonds": 1, "N with 4 bonds": 4, "C with 3 bonds": 2, "N with 2 bonds": 1, "B with 4 bonds": 2}}, "definitions": "A cell's barrier is the highest top on the lowest chain of hops found that takes the guest from its lowest site to a site at least 10 Å away, and counts from the lowest site. The search, in r²SCAN, pulled the guest from the low sites in many directions, ran elastic bands between some of them, converged the saddles that mattered, and relaxed to both sides of each. The other methods were run only at the first site and r²SCAN's one or two highest tops, so they can miss their own highest. It's that atom's own barrier, with no field and no other defect. The charge is the whole cell's, and the barrier has no correction for its images. The film's strain energy is that of its atoms as they stand, with the guest taken away, over the untouched film. Its lasting change compares the last site with the first, each emptied and relaxed. Two of the film's atoms count as bonded up to 0.33 Å over their covalent radii's sum, unless both are Si, Ge, B or P and they share two or more N, O or C neighbours. A bond is listed as broken or made only if their distance also changes by over 0.5 Å, and a metal's contacts with metals, Si or Ge aren't listed.", "this_charge's_mean_energy_over_the_stablest_at_mid-gap_eV": {"r²SCAN": 0.0, "HSE06": 0.0}, "methods_spread_percent_of_r²SCAN's": 6, "methods_agree_on_the_cells'_order": true, "rates": {"about": "log₁₀ of the rate a second of such a move, from each method's mean barrier, with an assumed prefactor of 10¹³ a second, no field, and the film and the charge unchanged. An error of 0.2 eV is 1.5 powers of ten at 400 °C.", "100 °C": {"r²SCAN": -38.1, "r²SCAN+rVV10": -37.8, "PBEsol": -35.8, "HSE06": -38.7, "DD-PBE0": -38.9, "r²SCAN's_slowest_and_fastest_cells": [-51.7, -27.3]}, "400 °C": {"r²SCAN": -15.3, "r²SCAN+rVV10": -15.2, "PBEsol": -14.0, "HSE06": -15.7, "DD-PBE0": -15.7, "r²SCAN's_slowest_and_fastest_cells": [-22.9, -9.4]}}, "by_cell": {"cell 1": {"search": "9 paths that a learned potential proposed, 608 pulls (212 of them drawing together atoms of the film that had lost a bond) and 18 bands met 273 sites and 66 converged saddles, in 32,179 force calls, of which the last 3,837 gained little or nothing.", "r²SCAN": {"lowest_site": {"film's_bonds_changed": {"broken": {"Si–N": 2, "B–C": 1}, "made": {"Si–N": 1, "B–N": 1, "C–N": 1}}, "neighbours_Å": "B 1.98, C 2.03, Si 2.34, Si 2.37", "guest's_Bader_charge_e": -0.56, "cell's_moment_μB": 0, "lowest_empty_level": {"over_the_film's_valence_edge_eV": 2.5, "share_on_the_guest": 0.24}, "film's_strain_energy_eV": 2.71}, "highest_top": {"distance_from_the_lowest_site_Å": 6.5, "film's_bonds_changed_since_then": {"broken": {"Si–N": 1, "C–N": 1}, "made": {"Si–N": 2, "B–C": 1}}, "neighbours_Å": "B 2.13, N 2.20, B 2.22, C 2.25, C 2.25, B 2.35, Si 2.42, N 2.46, B 2.52", "guest's_Bader_charge_e": 0.14, "cell's_moment_μB": 0, "highest_filled_level": {"over_the_film's_valence_edge_eV": 0.6, "share_on_the_guest": 0.29}, "lowest_empty_level": {"over_the_film's_valence_edge_eV": 1.56, "share_on_the_guest": 0.51}, "film's_strain_energy_eV": 2.93}, "hops": [{"top_eV": 2.49, "neighbours_at_the_top_Å": "C 1.96, Si 2.28, Si 2.37, Si 2.38, B 2.41, C 2.50, N 2.73", "next_site_eV": 1.26, "neighbours_there_Å": "C 2.15, C 2.23, Si 2.28, N 2.31, Si 2.34, N 2.39, Si 2.42", "guest_moves_Å": 1.3, "film's_largest_move_Å": 1.5}, {"top_eV": 4.56, "neighbours_at_the_top_Å": "N 2.06, N 2.08, B 2.17, Si 2.46, B 2.78", "next_site_eV": 3.34, "neighbours_there_Å": "N 2.16, N 2.17, Si 2.19, C 2.22", "guest_moves_Å": 4.1, "film's_largest_move_Å": 1.4, "lesser_sites_passed": 6}, {"top_eV": 4.57, "neighbours_at_the_top_Å": "B 2.22, C 2.23, N 2.34, N 2.34, Si 2.37, B 2.47, N 2.48, Si 2.67", "next_site_eV": 2.83, "neighbours_there_Å": "B 2.21, B 2.23, N 2.25, B 2.29, N 2.30, N 2.33, C 2.39", "guest_moves_Å": 2.2, "film's_largest_move_Å": 1.2, "lesser_sites_passed": 1}, {"top_eV": 4.79, "neighbours_at_the_top_Å": "B 2.13, N 2.20, B 2.22, C 2.25, C 2.25, B 2.35, Si 2.42, N 2.46, B 2.52", "next_site_eV": 3.58, "neighbours_there_Å": "B 1.95, B 2.17, C 2.18, N 2.23, N 2.25, C 2.26, B 2.35, Si 2.38", "guest_moves_Å": 2.7, "film's_largest_move_Å": 1.5, "lesser_sites_passed": 3}, {"top_eV": 4.32, "next_site_eV": 2.96, "neighbours_there_Å": "N 2.12, N 2.17, N 2.22, Si 2.26, C 2.27, Si 2.29, B 2.34, N 2.46, Si 2.56", "guest_moves_Å": 2.2, "film's_largest_move_Å": 1.4, "lesser_sites_passed": 3}, {"top_eV": 4.47, "neighbours_at_the_top_Å": "N 1.98, N 2.06, B 2.09, Si 2.19, N 2.21, N 2.68, Si 2.90", "next_site_eV": 2.78, "neighbours_there_Å": "N 2.07, N 2.17, N 2.20, Si 2.25, B 2.32, N 2.64", "guest_moves_Å": 2.3, "film's_largest_move_Å": 1.8, "lesser_sites_passed": 2}], "film's_bonds_changed_at_the_end": {"broken": {"Si–N": 2, "C–N": 1}, "made": {"Si–N": 2, "B–C": 1}}, "lasting_change_in_the_film_eV": -0.72}}, "cell 2": {"search": "10 paths that a learned potential proposed, 870 pulls (314 of them drawing together atoms of the film that had lost a bond) and 24 bands met 418 sites and 100 converged saddles, in 36,471 force calls, of which the last 2,621 gained little or nothing.", "r²SCAN": {"lowest_site": {"film's_bonds_changed": {"broken": {"Si–N": 1, "B–C": 1, "B–N": 2}, "made": {"Si–N": 1, "B–N": 3}}, "neighbours_Å": "B 1.96, N 2.05, B 2.08, N 2.21, N 2.41", "guest's_Bader_charge_e": 0.38, "cell's_moment_μB": 0, "lowest_empty_level": {"over_the_film's_valence_edge_eV": 1.96, "share_on_the_guest": 0.55}, "film's_strain_energy_eV": 0.14}, "highest_top": {"distance_from_the_lowest_site_Å": 7.7, "film's_bonds_changed_since_then": {"broken": {"Si–N": 3, "Si–C": 1, "B–N": 1}, "made": {"Si–N": 1, "B–N": 1}}, "neighbours_Å": "C 1.96, N 2.07, N 2.14, Si 2.18, B 2.33, N 2.60", "guest's_Bader_charge_e": -0.1, "cell's_moment_μB": 0, "highest_filled_level": {"over_the_film's_valence_edge_eV": 1.1, "share_on_the_guest": 0.19}, "film's_strain_energy_eV": 4.6}, "hops": [{"top_eV": 1.64, "neighbours_at_the_top_Å": "B 2.01, N 2.03, N 2.17, Si 2.37", "next_site_eV": 0.89, "guest_moves_Å": 5.5, "film's_largest_move_Å": 0.9, "lesser_sites_passed": 4}, {"top_eV": 1.85, "neighbours_at_the_top_Å": "N 2.12, N 2.15, H 2.19, B 2.21, N 2.24, B 2.42", "next_site_eV": 0.87, "neighbours_there_Å": "B 2.00, N 2.13, N 2.17, N 2.20, B 2.32", "guest_moves_Å": 0.4, "film's_largest_move_Å": 1.2}, {"neighbours_at_the_top_Å": "C 1.96, N 2.07, N 2.14, Si 2.18, B 2.33, N 2.60", "next_site_eV": 0.17, "guest_moves_Å": 4.7, "film's_largest_move_Å": 1.8, "lesser_sites_passed": 6}, {"top_eV": 2.21, "neighbours_at_the_top_Å": "B 1.95, B 2.14, C 2.20, N 2.53, Si 2.85", "next_site_eV": 1.72, "neighbours_there_Å": "N 2.05, N 2.20, B 2.26, Si 2.38, C 2.39, B 2.42", "guest_moves_Å": 3.5, "film's_largest_move_Å": 1.4, "lesser_sites_passed": 5}, {"top_eV": 1.7, "neighbours_at_the_top_Å": "N 1.93, N 2.18, Si 2.34", "next_site_eV": 1.53, "neighbours_there_Å": "N 1.90, N 2.12, Si 2.29", "guest_moves_Å": 1.4, "film's_largest_move_Å": 0.6}, {"top_eV": 2.64, "neighbours_at_the_top_Å": "N 2.08, N 2.12, Si 2.37, N 2.61, B 2.87", "next_site_eV": 1.11, "guest_moves_Å": 1.1, "film's_largest_move_Å": 2.4, "lesser_sites_passed": 1}], "film's_bonds_changed_at_the_end": {"broken": {"Si–N": 3, "Si–C": 1, "B–N": 1}, "made": {"B–N": 2}}, "lasting_change_in_the_film_eV": -0.65}}}, "doubts": ["Some of these results are doubtful; see the notes after them."], "notes_on_the_results": {"doubts": ["At the lowest site in cell 1, the guest binds to or undoes a flaw of the cell's own (B with 2 bonds, C with 3 bonds, Si with 3 bonds), which may hold some of the charge, and may be rarer in a real film.", "At the lowest site in cell 2, the guest binds to or undoes a flaw of the cell's own (N with 2 bonds), which may hold some of the charge, and may be rarer in a real film.", "At the highest top in cell 3, the state in r²SCAN, r²SCAN+rVV10, HSE06 and DD-PBE0 has a moment of about 2 μB, but the structure was found with 0.", "At the lowest site in cell 3, the guest binds to or undoes a flaw of the cell's own (N with 4 bonds), which may hold some of the charge, and may be rarer in a real film."]}, "run_times": ["further relaxations at one charge, in r²SCAN at the searches' cutoff, in our DFT code, 3 runs (125 atoms): 86 to 127 s each on one H200.", "a stretch of the search for hops, in r²SCAN at the searches' cutoff, in our DFT code, 6 runs (125 atoms): 398 to 3,473 s each on one H200.", "searches for saddles and their ends with a learned potential, and not DFT, 6 runs (125 atoms): 501 to 643 s each on one shared H100.", "saddles from proposed paths, in r²SCAN at the searches' cutoff, in our DFT code, 3 runs (125 atoms): 308 to 381 s each on one H200.", "bands that could complete a lower chain, in r²SCAN at the searches' cutoff, in our DFT code, 4 runs (125 atoms): 63 to 120 s each on one H100.", "a stretch of the search for hops, in r²SCAN at the searches' cutoff, in our DFT code, 2 runs (125 atoms): 568 to 1,261 s each on one H100.", "relaxations of the film with the guest taken out, in r²SCAN at the searches' cutoff, in our DFT code, 4 runs (124 atoms): 191 to 314 s each on 4 vCPUs (AMD EPYC, AMD EPYC 9755).", "single points in r²SCAN, with the search for lower states, in our DFT code, 13 runs (124 to 125 atoms): 65 to 1,336 s each on 8 vCPUs (AMD EPYC, AMD EPYC 9755, Intel Xeon 6975P-C).", "single points in r²SCAN, then r²SCAN+rVV10, then PBEsol, with the search for lower states, in our DFT code, 6 runs (125 atoms): 223 to 432 s each on 8 vCPUs (AMD EPYC, AMD EPYC 9755, Intel Xeon, Intel Xeon 6975P-C).", "single points in HSE06, then DD-PBE0, with the search for lower states, in our DFT code, 4 runs (125 atoms): 27 to 51 s each on one H200.", "single points in HSE06, then DD-PBE0, with the search for lower states, in our DFT code, 2 runs (125 atoms): 32 to 51 s each on one H100."]}